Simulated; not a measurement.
{"formula": "Ba2Sr(AsO4)2", "space_group": "R-3m", "property": "relaxed structure and formation energy", "method": {"name": "r²SCAN", "program": "dft", "known_error": "On oxides and halides in our tests, it missed measured formation enthalpies by 0.07 eV per atom and volumes by 1% on average. Its competing phases and elements may have used any of our builds. Put on one zero, their energies agreed within 0.13 meV per atom in nine of ten, but about one magnetic run in fifty ended in another state."}, "notes": ["A learned potential took the relaxation's first steps, and DFT finished it. No distortion of lower symmetry was looked for, except any that an order of spins or orbitals brings, so the crystal may be unstable against one.", "The hull is built from a list of measured and predicted phases of these elements, in the same method. Most of those were relaxed by a learned potential and then loosely by DFT, which in a few left the potential's cell as it was.", "A label such as O1 counts that element's sites, in the structure's order.", "Our list of phases has no other structure of this formula, so none was compared.", "The gap in r²SCAN is typically 20 to 30% too narrow, by our tests."], "structure": {"cell": {"a": 5.726, "c": 21.01}, "sites": [["Ba", "6c", 0, 0, 0.2045], ["Sr", "3a", 0, 0, 0], ["As", "6c", 0, 0, 0.4037], ["O", "6c", 0, 0, 0.324], ["O", "18h", 0.1615, 0.8385, 0.5695]], "relaxed_in": "r²SCAN", "before_relaxation": {"source": "a calculated one, made by putting other elements into a structure from the Materials Project or the Crystallography Open Database and relaxing it with the learned potential PET-OMat", "space_group": "R-3m", "cell": {"a": 5.813, "c": 21.353}, "sites": [["Ba", "6c", 0, 0, 0.2056], ["Sr", "3a", 0, 0, 0], ["As", "6c", 0, 0, 0.4037], ["O", "6c", 0, 0, 0.3239], ["O", "18h", 0.1625, 0.8375, 0.5696]]}}, "values": {"formation_energy_eV_per_atom": -2.513, "energy_above_hull_meV_per_atom": 9, "cohesive_energy_eV_per_atom": 5.15, "band_gap_eV": 5.15, "gap_is_direct": false, "least_direct_gap_eV": 5.34, "density_g_per_cm3": 5.35, "volume_Å3_per_atom": 15.3, "magnetic_order": "none", "dimensions_of_bonding": 3, "is_polar": false, "nearest_neighbours_Å": {"As–O": 1.67, "Ba–O": 2.51, "Sr–O": 2.66}, "neighbours": {"Ba": "10 O (1 at 2.51, 3 at 2.83 and 6 at 2.94 Å)", "Sr": "12 O (6 at 2.66 and 6 at 3.31 Å) [distorted SrO₁₂ icosahedron]", "As": "4 O (1 at 1.67 and 3 at 1.70 Å) [AsO₄ tetrahedron]", "O1": "1 As at 1.67 Å, 1 Ba at 2.51 Å and 3 Sr at 3.31 Å", "O2": "1 As at 1.70 Å, 1 Sr at 2.66 Å and 3 Ba (1 at 2.83 and 2 at 2.94 Å)"}, "shortest_distances_of_other_pairs_Å": {"Sr–As": 3.62, "Ba–Ba": 3.67}, "lowest_mixture_of_other_formulas": [{"formula": "Ba3(AsO4)2", "space_group": "R-3m", "share_of_atoms": 0.667, "formation_energy_eV_per_atom": -2.524, "structure_is_from": "the Materials Project"}, {"formula": "Sr3(AsO4)2", "space_group": "R-3m", "share_of_atoms": 0.333, "formation_energy_eV_per_atom": -2.519, "structure_is_from": "the Materials Project"}], "energy_above_that_mixture_meV_per_atom": 9}, "notes_on_the_results": {"notes": ["Through its 10 O, Ba shares faces with 3 Ba and 4 Sr, edges with 3 As, and corners with 6 Ba and 4 As. Through its 12 O, Sr shares faces with 8 Ba, and edges with 6 Sr and 6 As. Through its 4 O, As shares edges with 3 Ba and 3 Sr, and corners with 4 Ba.", "The formation energy is relative to bcc Ba, fcc Sr (ferromagnetic in r²SCAN, unlike the real metal; the moments lower that metal by about 8 meV per Sr atom), black As (not its usual form) and O₂ molecules.", "No moments survive from a start with parallel spins.", "The band gap is indirect, from the zone-boundary point k = (0, 0, 1.5) to Γ. The least direct gap lies at Γ. Here k is in the reciprocal axes of the conventional cell."]}, "run_times": {"relaxation_and_ground_state": ["The learned potential PET-MAD, first guess at the structure, which DFT may not use (13 atoms): 14 s on 4 vCPUs (AMD EPYC).", "r²SCAN single point, 2 runs (13 atoms): 11 s (196 k-points) and 12 s (4×4×4 k-mesh, spin-polarised) on 4 vCPUs (AMD EPYC).", "r²SCAN relaxation (13 atoms, 4×4×4 k-mesh, 4 steps): 15 s on 4 vCPUs (AMD EPYC).", "r²SCAN single point with band energies, 3 runs (13 atoms, 4×4×4 k-mesh): from 9 s (bands at 11 k-points) to 15 s (bands at 48 k-points) on 4 vCPUs (AMD EPYC), summing to 34 s.", "Together these used 5.7 vCPU-minutes."]}}